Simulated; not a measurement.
{"formula": "C15H15NO4S", "space_group": "P-1", "property": "orbital make-up of the electronic states", "method": {"name": "r²SCAN+rVV10, with Löwdin's projections of the states", "program": "our DFT code", "known_error": "In our tests on 61 crystals, our DFT code and VASP agreed within 0.05 eV on a centre and 1 point on a share nine times in ten, but another choice of orbitals often changes a share by 10 to 60% of itself, and typically moves a centre by 0.1 eV, or by 0.3 for an early metal's d and 0.7 for a metal's p."}, "notes": ["Our DFT code projects the states on free atoms' orbitals, made orthogonal by Löwdin's method, and our own script averages over energy, so counts and shares are approximate.", "A shell's centre is the mean energy of the middle 80% of its filled states, over all its element's atoms, and its marks are the means around their 10% and 90% points. Its count includes its share of the bonds, so a formally empty shell has one too.", "Energies are from the valence-band top, and states are counted down to −12 eV. A shell may have gaps between its marks, so its centre is a mean and needn't be a level. Weight in a distant band can pull a mark far out, and the centre too.", "The shares of the highest filled and the lowest empty state are means over any states that are degenerate with them. Those within 0.3 eV can differ, since a flatter band nearby can outweigh that state.", "The rest of the states lies in shells that aren't named, such as most elements' outer s, or in no orbital, as between the atoms.", "The remaining notes are on the crystal's structure and ground state.", "In a crystal of molecules, the gap in r²SCAN+rVV10 was typically 35 to 45% narrower than by G₀W₀ in our tests."], "caution": "Some of these results are doubtful; see the notes after them.", "structure": {"cell": {"a": 9.132, "b": 9.354, "c": 9.623, "alpha": 71.3, "beta": 63, "gamma": 86.92}, "sites": [["C", "2i", 0.0094, 0.2056, 0.4858], ["C", "2i", 0.0083, 0.3847, 0.2415], ["C", "2i", 0.0397, 0.7589, 0.6379], ["C", "2i", 0.1105, 0.3119, 0.4857], ["C", "2i", 0.1096, 0.4895, 0.2426], ["C", "2i", 0.1469, 0.2689, 0.6284], ["C", "2i", 0.1629, 0.4547, 0.3624], ["C", "2i", 0.1943, 0.8355, 0.7506], ["C", "2i", 0.2816, 0.0439, 0.9643], ["C", "2i", 0.3315, 0.8998, 1.002], ["C", "2i", 0.3808, 0.152, 0.8124], ["C", "2i", 0.427, 0.0271, 0.2637], ["C", "2i", 0.476, 0.8617, 0.889], ["C", "2i", 0.4728, 0.8819, 0.3024], ["C", "2i", 0.4737, 0.2953, 0.0728], ["H", "2i", 0.031, 0.5845, 0.8533], ["H", "2i", 0.0303, 0.9044, 0.4179], ["H", "2i", 0.0923, 0.8089, 0.8757], ["H", "2i", 0.1447, 0.6008, 0.1485], ["H", "2i", 0.167, 0.0708, 0.0513], ["H", "2i", 0.2378, 0.54, 0.3634], ["H", "2i", 0.2697, 0.7404, 0.7426], ["H", "2i", 0.2695, 0.9376, 0.72], ["H", "2i", 0.2549, 0.8167, 0.1218], ["H", "2i", 0.3135, 0.0541, 0.3528], ["H", "2i", 0.3611, 0.4285, 0.4976], ["H", "2i", 0.3408, 0.2931, 0.1137], ["H", "2i", 0.3958, 0.7962, 0.4201], ["H", "2i", 0.4617, 0.6409, 0.0591], ["H", "2i", 0.4981, 0.6416, 0.8625], ["O", "2i", 0.0669, 0.1657, 0.7571], ["O", "2i", 0.135, 0.8698, 0.6307], ["O", "2i", 0.1778, 0.3483, 0.9037], ["O", "2i", 0.4652, 0.445, 0.6872], ["N", "2i", 0.278, 0.3551, 0.6091], ["S", "2i", 0.322, 0.3352, 0.7633]], "relaxed_in": "r²SCAN+rVV10", "starting_structure": "a measured one from the Crystallography Open Database"}, "values": {"filled_shells": {"C 2p": {"electrons_per_atom": 2.8, "centre_eV": -4.74, "lower_mark_eV": -9.1, "upper_mark_eV": -1.1}, "H 1s": {"electrons_per_atom": 0.7, "centre_eV": -5.52, "lower_mark_eV": -9.8, "upper_mark_eV": -2.9}, "O 2p": {"electrons_per_atom": 4.6, "centre_eV": -3.9, "lower_mark_eV": -7.4, "upper_mark_eV": -1.3}, "N 2p": {"electrons_per_atom": 3.8, "centre_eV": -5.65, "lower_mark_eV": -10.2, "upper_mark_eV": -1.7}, "S 3p": {"electrons_per_atom": 1.5, "centre_eV": -7.62, "lower_mark_eV": -10.2, "upper_mark_eV": -4.6}}, "shares_within_0.3_eV_of_the_valence_band_top_percent": {"C 2p": 67, "O 2p": 28, "H 1s": 3, "N 2p": 1, "the rest": 1}, "shares_within_0.3_eV_of_the_conduction_band_bottom_percent": {"C 2p": 75, "O 2p": 14, "N 2p": 3, "S 3p": 2, "H 1s": 1, "the rest": 6}, "shares_of_the_highest_filled_state_percent": {"C 2p": 69, "O 2p": 26, "H 1s": 3, "N 2p": 1, "the rest": 1}, "shares_of_the_lowest_empty_state_percent": {"C 2p": 76, "O 2p": 14, "N 2p": 2, "S 3p": 2, "the rest": 6}}, "ground_state": {"method": "r²SCAN+rVV10", "program": "our DFT code", "energy_above_hull_meV_per_atom": 217, "magnetic_order": "none"}, "notes_on_the_results": {"notes": ["What a shell has below the lowest energy that is counted, as in the 2s bands of N, O and F, is left out, so its count can be short. That limit may run through a band here, so the marks and centres of N 2p and S 3p may depend on it.", "The remaining notes are on the crystal's structure and ground state.", "Its volume ends 7% smaller than in the measured structure from which it began. The calculation leaves out thermal and zero-point expansion."]}, "run_times": {"this_property": ["Our DFT code, r²SCAN+rVV10 single point with density of states (72 atoms, 3×3×3 k-mesh, 7×7×7 k-mesh for the density of states): 2.9 min on 16 vCPUs (AMD EPYC)."]}}